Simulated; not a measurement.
{"material": "amorphous B₀.₈Ga₀.₂O₁.₅ on GaN", "family": "amorphous insulators on GaN and silicon carbide", "design": {"channel": "GaN", "host": "B", "guest": "Ga", "share": 0.2, "nitrogen": 0}, "what": "one periodic stack of amorphous B₀.₈Ga₀.₂O₁.₅ and GaN(0001), with two interfaces", "formula": "Ga131B43H18N120O90", "method": "Quenched from the melt with the learned potential PET-MAD, and partly relaxed in r²SCAN with the channel's inner planes held. The barriers use this stack's line-up, HSE06 edges for the channel, and dielectric-dependent PBE0 edges for the vibrating glass. The channel is two mirrored halves, whose backs are capped with hydrogen and face each other across a gap.", "check_against_measurements": {"summary": "Barriers for holes were compared with 18 photoemission values from three groups, mostly of simple oxides on GaN. A change of insulator within one group's values was 0.63 eV off, against 1.03 eV for predicting no change, but among the metal oxides alone it was hardly better than predicting no change. Barriers for electrons failed the same check (1.6 eV off, no better than no change), and oxynitrides, the interface's own dipole and the other properties are unchecked.", "properties": {"barrier for holes": {"bar": "missed, with an error in a change of 0.63 eV, where 0.5 was allowed and predicting no change gives 1.03", "least_change_taken_as_resolved": "0.65 eV"}}, "failed": {"barrier for electrons": "an error in a change of 1.63 eV, against a bar of 0.50 and 1.60 for predicting no change"}}, "known_limit": "Against 12 measured cases on GaN and SiC, ten of this method's conduction edges were within about 0.8 eV, as often high as low. MgO's was about 3 eV too low, and that of an oxide of Al and Ti 1.5 eV too high. So a change in the barrier for electrons between insulators was no better than predicting none.", "caveats": ["By our own rule, a cell is partly crystallised if its cations' strongest Bragg peak is over half a perfect crystal's. Glassy ones have 0.15 to 0.4 of it, and some lie between.", "The hybrid's gaps of these glasses can miss those of real films by about 2 eV either way. Silica's is 9.9 eV against a measured 8.9 (Afanas'ev and Stesmans, 2000), and MgO's barriers on GaN are 2.3 eV for holes and 0.1 for electrons, against a measured 1.2 and 2.8 (Supardan and colleagues, 2019)."], "quench_ps": 13.8, "partly_crystallised": false, "strongest_bragg_peak_of_the_cations": 0.176, "barriers_ev": {"electrons": 2.656, "holes": 2.709}, "r2scan_gap_at_one_k_point_ev": 2.218, "largest_force_left_ev_angstrom": 0.073, "structure_from_learned_potential": {"lattice_angstrom": [[9.567, 5.524, 0.0], [-9.567, 5.524, 0.0], [0.0, 0.0, 49.174]], "sites_fractional": [["Ga", 0.003, 0.502, 0.5678], ["Ga", 0.16, 0.8302, 0.5689], ["Ga", 0.9956, 0.9903, 0.5679], ["Ga", 0.1656, 0.3273, 0.5717], ["Ga", 0.3251, 0.6546, 0.5706], ["Ga", 0.3296, 0.163, 0.5713], ["Ga", 0.5014, 0.4979, 0.5708], ["Ga", 0.6676, 0.8302, 0.5711], ["Ga", 0.4975, 0.9952, 0.571], ["Ga", 0.6654, 0.3315, 0.5708], ["Ga", 0.8327, 0.6634, 0.5669], ["Ga", 0.8344, 0.1689, 0.5721], ["N", 0.1676, 0.6682, 0.5561], ["N", 0.331, 0.9974, 0.558], ["N", 0.1623, 0.1602, 0.5571], ["N", 0.3322, 0.4912, 0.5577], ["N", 0.4964, 0.8251, 0.5593], ["N", 0.4984, 0.3278, 0.558], ["N", 0.6662, 0.6661, 0.5566], ["N", 0.8325, 0.0028, 0.558], ["N", 0.6669, 0.1648, 0.5586], ["N", 0.8319, 0.4947, 0.5563], ["N", 0.9961, 0.829, 0.5543], ["N", 0.002, 0.3317, 0.558], ["Ga", 0.1673, 0.6674, 0.5171], ["Ga", 0.3331, 0.0001, 0.5182], ["Ga", 0.1666, 0.1663, 0.5178], ["Ga", 0.3331, 0.4984, 0.5181], ["Ga", 0.4994, 0.8319, 0.5186], ["Ga", 0.4997, 0.3325, 0.5182], ["Ga", 0.6661, 0.6668, 0.5174], ["Ga", 0.8331, 0.0008, 0.518], ["Ga", 0.6671, 0.1667, 0.5184], ["Ga", 0.8328, 0.4989, 0.517], ["Ga", 1.0, 0.8331, 0.516], ["Ga", 0.0006, 0.3323, 0.518], ["N", 0.0, 0.5, 0.5048], ["N", 0.1667, 0.8333, 0.5048], ["N", 0.0, 0.0, 0.5048], ["N", 0.1667, 0.3333, 0.5048], ["N", 0.3333, 0.6667, 0.5048], ["N", 0.3333, 0.1667, 0.5048], ["N", 0.5, 0.5, 0.5048], ["N", 0.6667, 0.8333, 0.5048], ["N", 0.5, 0.0, 0.5048], ["N", 0.6667, 0.3333, 0.5048], ["N", 0.8333, 0.6667, 0.5048], ["N", 0.8333, 0.1667, 0.5048], ["Ga", 0.0, 0.5, 0.4649], ["Ga", 0.1667, 0.8333, 0.4649], ["Ga", 0.0, 0.0, 0.4649], ["Ga", 0.1667, 0.3333, 0.4649], ["Ga", 0.3333, 0.6667, 0.4649], ["Ga", 0.3333, 0.1667, 0.4649], ["Ga", 0.5, 0.5, 0.4649], ["Ga", 0.6667, 0.8333, 0.4649], ["Ga", 0.5, 0.0, 0.4649], ["Ga", 0.6667, 0.3333, 0.4649], ["Ga", 0.8333, 0.6667, 0.4649], ["Ga", 0.8333, 0.1667, 0.4649], ["N", 0.1667, 0.6667, 0.4519], ["N", 0.3333, 1.0, 0.4519], ["N", 0.1667, 0.1667, 0.4519], ["N", 0.3333, 0.5, 0.4519], ["N", 0.5, 0.8333, 0.4519], ["N", 0.5, 0.3333, 0.4519], ["N", 0.6667, 0.6667, 0.4519], ["N", 0.8333, 1.0, 0.4519], ["N", 0.6667, 0.1667, 0.4519], ["N", 0.8333, 0.5, 0.4519], ["N", 0.0, 0.8333, 0.4519], ["N", 1.0, 0.3333, 0.4519], ["Ga", 0.1667, 0.6667, 0.4121], ["Ga", 0.3333, 1.0, 0.4121], ["Ga", 0.1667, 0.1667, 0.4121], ["Ga", 0.3333, 0.5, 0.4121], ["Ga", 0.5, 0.8333, 0.4121], ["Ga", 0.5, 0.3333, 0.4121], ["Ga", 0.6667, 0.6667, 0.4121], ["Ga", 0.8333, 1.0, 0.4121], ["Ga", 0.6667, 0.1667, 0.4121], ["Ga", 0.8333, 0.5, 0.4121], ["Ga", 0.0, 0.8333, 0.4121], ["Ga", 1.0, 0.3333, 0.4121], ["N", 0.0, 0.5, 0.3991], ["N", 0.1667, 0.8333, 0.3991], ["N", 0.0, 0.0, 0.3991], ["N", 0.1667, 0.3333, 0.3991], ["N", 0.3333, 0.6667, 0.3991], ["N", 0.3333, 0.1667, 0.3991], ["N", 0.5, 0.5, 0.3991], ["N", 0.6667, 0.8333, 0.3991], ["N", 0.5, 0.0, 0.3991], ["N", 0.6667, 0.3333, 0.3991], ["N", 0.8333, 0.6667, 0.3991], ["N", 0.8333, 0.1667, 0.3991], ["Ga", 0.0, 0.5, 0.3593], ["Ga", 0.1667, 0.8333, 0.3593], ["Ga", 0.0, 0.0, 0.3593], ["Ga", 0.1667, 0.3333, 0.3593], ["Ga", 0.3333, 0.6667, 0.3593], ["Ga", 0.3333, 0.1667, 0.3593], ["Ga", 0.5, 0.5, 0.3593], ["Ga", 0.6667, 0.8333, 0.3593], ["Ga", 0.5, 0.0, 0.3593], ["Ga", 0.6667, 0.3333, 0.3593], ["Ga", 0.8333, 0.6667, 0.3593], ["Ga", 0.8333, 0.1667, 0.3593], ["N", 0.1667, 0.6667, 0.3463], ["N", 0.3333, 1.0, 0.3463], ["N", 0.1667, 0.1667, 0.3463], ["N", 0.3333, 0.5, 0.3463], ["N", 0.5, 0.8333, 0.3463], ["N", 0.5, 0.3333, 0.3463], ["N", 0.6667, 0.6667, 0.3463], ["N", 0.8333, 1.0, 0.3463], ["N", 0.6667, 0.1667, 0.3463], ["N", 0.8333, 0.5, 0.3463], ["N", 0.0, 0.8333, 0.3463], ["N", 1.0, 0.3333, 0.3463], ["H", 0.3333, 1.0, 0.3256], ["H", 0.1667, 0.1667, 0.3256], ["H", 0.3333, 0.5, 0.3256], ["H", 0.5, 0.8333, 0.3256], ["H", 0.6667, 0.6667, 0.3256], ["H", 0.6667, 0.1667, 0.3256], ["H", 0.8333, 0.5, 0.3256], ["H", 0.0, 0.8333, 0.3256], ["H", 1.0, 0.3333, 0.3256], ["Ga", 0.0032, 0.4959, 1.0], ["Ga", 0.1621, 0.8312, 0.0011], ["Ga", 0.0008, 0.0006, 0.9999], ["Ga", 0.161, 0.3313, 0.9998], ["Ga", 0.3352, 0.6618, 0.0021], ["Ga", 0.3365, 0.168, 0.9994], ["Ga", 0.4978, 0.5019, 0.0006], ["Ga", 0.6704, 0.8348, 0.0002], ["Ga", 0.4874, 0.9824, 0.9988], ["Ga", 0.6615, 0.3243, 0.0012], ["Ga", 0.8377, 0.665, 0.9993], ["Ga", 0.8266, 0.165, 0.0003], ["N", 0.1689, 0.6656, 0.0132], ["N", 0.3299, 0.9976, 0.0126], ["N", 0.1701, 0.1684, 0.0122], ["N", 0.3292, 0.4949, 0.0141], ["N", 0.5013, 0.8278, 0.0139], ["N", 0.502, 0.337, 0.013], ["N", 0.6707, 0.6663, 0.012], ["N", 0.8355, 0.0032, 0.013], ["N", 0.6532, 0.1536, 0.013], ["N", 0.8319, 0.4935, 0.0119], ["N", 0.9969, 0.8325, 0.0139], ["N", 0.9941, 0.3277, 0.0142], ["Ga", 0.1669, 0.6664, 0.0529], ["Ga", 0.3333, 0.0, 0.0524], ["Ga", 0.1674, 0.1672, 0.0522], ["Ga", 0.3324, 0.4989, 0.0532], ["Ga", 0.5007, 0.8333, 0.0531], ["Ga", 0.5002, 0.3339, 0.0527], ["Ga", 0.6678, 0.667, 0.0523], ["Ga", 0.8343, 0.001, 0.0526], ["Ga", 0.6647, 0.1642, 0.0527], ["Ga", 0.8335, 0.4993, 0.0523], ["Ga", 0.9995, 0.8335, 0.053], ["Ga", 0.9994, 0.3326, 0.053], ["N", 0.0, 0.5, 0.0658], ["N", 0.1667, 0.8333, 0.0658], ["N", 0.0, 0.0, 0.0658], ["N", 0.1667, 0.3333, 0.0658], ["N", 0.3333, 0.6667, 0.0658], ["N", 0.3333, 0.1667, 0.0658], ["N", 0.5, 0.5, 0.0658], ["N", 0.6667, 0.8333, 0.0658], ["N", 0.5, 0.0, 0.0658], ["N", 0.6667, 0.3333, 0.0658], ["N", 0.8333, 0.6667, 0.0658], ["N", 0.8333, 0.1667, 0.0658], ["Ga", 0.0, 0.5, 0.1056], ["Ga", 0.1667, 0.8333, 0.1056], ["Ga", 0.0, 0.0, 0.1056], ["Ga", 0.1667, 0.3333, 0.1056], ["Ga", 0.3333, 0.6667, 0.1056], ["Ga", 0.3333, 0.1667, 0.1056], ["Ga", 0.5, 0.5, 0.1056], ["Ga", 0.6667, 0.8333, 0.1056], ["Ga", 0.5, 0.0, 0.1056], ["Ga", 0.6667, 0.3333, 0.1056], ["Ga", 0.8333, 0.6667, 0.1056], ["Ga", 0.8333, 0.1667, 0.1056], ["N", 0.1667, 0.6667, 0.1187], ["N", 0.3333, 1.0, 0.1187], ["N", 0.1667, 0.1667, 0.1187], ["N", 0.3333, 0.5, 0.1187], ["N", 0.5, 0.8333, 0.1187], ["N", 0.5, 0.3333, 0.1187], ["N", 0.6667, 0.6667, 0.1187], ["N", 0.8333, 1.0, 0.1187], ["N", 0.6667, 0.1667, 0.1187], ["N", 0.8333, 0.5, 0.1187], ["N", 0.0, 0.8333, 0.1187], ["N", 1.0, 0.3333, 0.1187], ["Ga", 0.1667, 0.6667, 0.1584], ["Ga", 0.3333, 1.0, 0.1584], ["Ga", 0.1667, 0.1667, 0.1584], ["Ga", 0.3333, 0.5, 0.1584], ["Ga", 0.5, 0.8333, 0.1584], ["Ga", 0.5, 0.3333, 0.1584], ["Ga", 0.6667, 0.6667, 0.1584], ["Ga", 0.8333, 1.0, 0.1584], ["Ga", 0.6667, 0.1667, 0.1584], ["Ga", 0.8333, 0.5, 0.1584], ["Ga", 0.0, 0.8333, 0.1584], ["Ga", 1.0, 0.3333, 0.1584], ["N", 0.0, 0.5, 0.1715], ["N", 0.1667, 0.8333, 0.1715], ["N", 0.0, 0.0, 0.1715], ["N", 0.1667, 0.3333, 0.1715], ["N", 0.3333, 0.6667, 0.1715], ["N", 0.3333, 0.1667, 0.1715], ["N", 0.5, 0.5, 0.1715], ["N", 0.6667, 0.8333, 0.1715], ["N", 0.5, 0.0, 0.1715], ["N", 0.6667, 0.3333, 0.1715], ["N", 0.8333, 0.6667, 0.1715], ["N", 0.8333, 0.1667, 0.1715], ["Ga", 0.0, 0.5, 0.2113], ["Ga", 0.1667, 0.8333, 0.2113], ["Ga", 0.0, 0.0, 0.2113], ["Ga", 0.1667, 0.3333, 0.2113], ["Ga", 0.3333, 0.6667, 0.2113], ["Ga", 0.3333, 0.1667, 0.2113], ["Ga", 0.5, 0.5, 0.2113], ["Ga", 0.6667, 0.8333, 0.2113], ["Ga", 0.5, 0.0, 0.2113], ["Ga", 0.6667, 0.3333, 0.2113], ["Ga", 0.8333, 0.6667, 0.2113], ["Ga", 0.8333, 0.1667, 0.2113], ["N", 0.1667, 0.6667, 0.2243], ["N", 0.3333, 1.0, 0.2243], ["N", 0.1667, 0.1667, 0.2243], ["N", 0.3333, 0.5, 0.2243], ["N", 0.5, 0.8333, 0.2243], ["N", 0.5, 0.3333, 0.2243], ["N", 0.6667, 0.6667, 0.2243], ["N", 0.8333, 1.0, 0.2243], ["N", 0.6667, 0.1667, 0.2243], ["N", 0.8333, 0.5, 0.2243], ["N", 0.0, 0.8333, 0.2243], ["N", 1.0, 0.3333, 0.2243], ["H", 0.3333, 1.0, 0.245], ["H", 0.1667, 0.1667, 0.245], ["H", 0.3333, 0.5, 0.245], ["H", 0.5, 0.8333, 0.245], ["H", 0.6667, 0.6667, 0.245], ["H", 0.6667, 0.1667, 0.245], ["H", 0.8333, 0.5, 0.245], ["H", 0.0, 0.8333, 0.245], ["H", 1.0, 0.3333, 0.245], ["B", 0.4107, 0.2306, 0.9026], ["O", 0.6467, 0.7446, 0.9245], ["O", 0.6384, 0.2774, 0.9617], ["O", 0.6759, 0.5189, 0.6588], ["Ga", 0.0933, 0.0484, 0.7925], ["B", 0.1394, 0.5727, 0.6177], ["O", 0.3755, 0.1309, 0.8832], ["O", 0.2959, 0.4978, 0.6987], ["B", 0.6682, 0.0126, 0.6959], ["O", 0.5071, 0.2419, 0.9215], ["B", 0.9374, 0.0994, 0.8266], ["O", 0.2767, 0.7546, 0.9282], ["B", 0.4056, 0.568, 0.9495], ["O", 0.4226, 0.0658, 0.7572], ["O", 0.174, 0.8611, 0.7262], ["O", 0.0203, 0.1567, 0.8892], ["O", 0.2276, 0.798, 0.814], ["O", 0.9861, 0.2899, 0.6634], ["O", 0.9741, 0.7837, 0.6437], ["O", 0.1371, 0.0437, 0.8707], ["B", 0.1609, 0.7042, 0.9136], ["B", 0.751, 0.26, 0.9498], ["B", 0.5673, 0.5442, 0.7298], ["B", 0.4338, 0.4588, 0.9105], ["Ga", 0.0334, 0.6646, 0.6605], ["O", 0.3618, 0.383, 0.6655], ["O", 0.5258, 0.5127, 0.6069], ["O", 0.7894, 0.3056, 0.9241], ["O", 0.1289, 0.797, 0.9648], ["O", 0.7109, 0.8619, 0.6077], ["O", 0.3726, 0.5268, 0.9231], ["O", 0.8748, 0.6641, 0.9622], ["O", 0.9938, 0.6428, 0.8006], ["O", 0.5627, 0.2449, 0.674], ["O", 0.1023, 0.8047, 0.604], ["B", 0.837, 0.9149, 0.6182], ["O", 0.0741, 0.6085, 0.8427], ["O", 0.0254, 0.4893, 0.9633], ["B", 0.3359, 0.9027, 0.6743], ["O", 0.1429, 0.3522, 0.9636], ["Ga", 0.2833, 0.3475, 0.7243], ["O", 0.1211, 0.2568, 0.7408], ["O", 0.9631, 0.4076, 0.7015], ["O", 0.239, 0.0976, 0.7697], ["O", 0.3898, 0.602, 0.6551], ["O", 0.5606, 0.7209, 0.711], ["B", 0.2617, 0.0487, 0.8674], ["O", 0.8553, 0.2065, 0.611], ["O", 0.4368, 0.804, 0.6301], ["Ga", 0.8424, 0.3591, 0.624], ["O", 0.8769, 0.1405, 0.7319], ["B", 0.7329, 0.8607, 0.9405], ["O", 0.4125, 0.0187, 0.6949], ["O", 0.8949, 0.4454, 0.6577], ["O", 0.3883, 0.1909, 0.9636], ["O", 0.8911, 0.2721, 0.8852], ["O", 0.7369, 0.7306, 0.6824], ["B", 0.0831, 0.0795, 0.8923], ["O", 0.6392, 0.083, 0.6768], ["O", 0.3342, 0.2165, 0.7114], ["Ga", 0.3266, 0.0557, 0.7267], ["O", 0.133, 0.252, 0.6087], ["B", 0.9713, 0.7436, 0.7889], ["O", 0.1894, 0.8391, 0.6774], ["O", 0.8937, 0.7167, 0.7659], ["O", 0.4999, 0.0177, 0.6072], ["Ga", 0.0193, 0.9548, 0.661], ["O", 0.5738, 0.5268, 0.9038], ["B", 0.993, 0.003, 0.9381], ["B", 0.065, 0.4014, 0.9516], ["B", 0.2087, 0.7544, 0.7351], ["O", 0.27, 0.9604, 0.849], ["O", 0.7967, 0.4994, 0.7403], ["B", 0.792, 0.6104, 0.7508], ["O", 0.3587, 0.3214, 0.9028], ["O", 0.9526, 0.9154, 0.6048], ["O", 0.8256, 0.0105, 0.8093], ["B", 0.0986, 0.6843, 0.8193], ["Ga", 0.6749, 0.5222, 0.622], ["O", 0.2979, 0.1652, 0.608], ["B", 0.4418, 0.9319, 0.6284], ["B", 0.388, 0.7243, 0.6529], ["O", 0.845, 0.6616, 0.605], ["O", 0.8953, 0.1435, 0.8484], ["O", 0.6953, 0.3682, 0.609], ["O", 0.1086, 0.6264, 0.7414], ["Ga", 0.3844, 0.6914, 0.7101], ["O", 0.7181, 0.9976, 0.7666], ["O", 0.1592, 0.6299, 0.6428], ["O", 0.0514, 0.9328, 0.6958], ["Ga", 0.462, 0.3218, 0.6838], ["B", 0.9768, 0.7846, 0.6142], ["B", 0.9474, 0.3772, 0.6751], ["O", 0.8581, 0.9554, 0.9294], ["O", 0.3444, 0.7888, 0.7335], ["B", 0.9405, 0.1919, 0.8739], ["B", 0.5031, 0.2352, 0.9488], ["B", 0.0565, 0.6314, 0.8688], ["O", 0.025, 0.8687, 0.8014], ["O", 0.8077, 0.199, 0.9643], ["B", 0.356, 0.7834, 0.9513], ["O", 0.6827, 0.873, 0.9643], ["O", 0.7226, 0.9315, 0.6878], ["B", 0.5381, 0.119, 0.6813], ["B", 0.8285, 0.0211, 0.7824], ["O", 0.2407, 0.5704, 0.6029], ["O", 0.4767, 0.5225, 0.9643], ["O", 0.8774, 0.9867, 0.643], ["O", 0.9603, 0.0703, 0.7688], ["B", 0.2827, 0.9338, 0.8225], ["O", 0.3861, 0.9707, 0.649], ["Ga", 0.9828, 0.185, 0.6355], ["O", 0.1604, 0.6657, 0.8876], ["O", 0.4401, 0.4746, 0.7411], ["B", 0.6746, 0.5888, 0.6808], ["O", 0.9344, 0.6252, 0.8776], ["O", 0.0323, 0.369, 0.9242], ["O", 0.3767, 0.7866, 0.6773], ["O", 0.3541, 0.0418, 0.8047], ["O", 0.9812, 0.6818, 0.6963], ["O", 0.3645, 0.6643, 0.9618], ["O", 0.0906, 0.0325, 0.9176], ["B", 0.3416, 0.0675, 0.7777], ["B", 0.006, 0.7188, 0.9534], ["O", 0.4212, 0.906, 0.9639], ["B", 0.2011, 0.1821, 0.6206], ["O", 0.0711, 0.1423, 0.8202], ["B", 0.9164, 0.6626, 0.9027], ["B", 0.9917, 0.1599, 0.7458], ["B", 0.6726, 0.7956, 0.6948], ["O", 0.1396, 0.1302, 0.6457], ["Ga", 0.9499, 0.5366, 0.7218], ["B", 0.3468, 0.4921, 0.6726], ["B", 0.907, 0.3148, 0.9117], ["B", 0.7426, 0.0513, 0.741], ["O", 0.6388, 0.019, 0.7228], ["O", 0.6812, 0.629, 0.7449], ["O", 0.5896, 0.5011, 0.7024], ["O", 0.0268, 0.6934, 0.9229], ["O", 0.0026, 0.5034, 0.6062], ["O", 0.815, 0.6863, 0.9098], ["B", 0.6777, 0.6533, 0.9126], ["O", 0.0322, 0.0078, 0.9639], ["B", 0.0935, 0.8325, 0.6999]]}, "structure_after_r2scan": {"lattice_angstrom": [[9.567, 5.524, 0.0], [-9.567, 5.524, 0.0], [0.0, 0.0, 49.174]], "sites_fractional": [["Ga", 0.0045, 0.5049, 0.5681], ["Ga", 0.1603, 0.833, 0.5692], ["Ga", 0.9958, 0.9931, 0.5677], ["Ga", 0.1648, 0.3283, 0.571], ["Ga", 0.3263, 0.6596, 0.5708], ["Ga", 0.3301, 0.1657, 0.5719], ["Ga", 0.5011, 0.5004, 0.5713], ["Ga", 0.6685, 0.8336, 0.5713], ["Ga", 0.4979, 0.0003, 0.5711], ["Ga", 0.6656, 0.3347, 0.5714], ["Ga", 0.8333, 0.6659, 0.5674], ["Ga", 0.8346, 0.1725, 0.572], ["N", 0.1679, 0.6708, 0.5561], ["N", 0.3304, 0.0001, 0.558], ["N", 0.1629, 0.1622, 0.5571], ["N", 0.3318, 0.4948, 0.5581], ["N", 0.4978, 0.83, 0.5596], ["N", 0.4987, 0.3305, 0.5583], ["N", 0.6667, 0.6687, 0.5569], ["N", 0.833, 0.0058, 0.558], ["N", 0.6677, 0.1686, 0.5586], ["N", 0.8331, 0.4977, 0.5568], ["N", 0.9959, 0.8311, 0.5545], ["N", 0.0023, 0.3347, 0.5578], ["Ga", 0.1672, 0.6678, 0.5171], ["Ga", 0.3328, 0.0005, 0.5182], ["Ga", 0.1669, 0.1664, 0.5176], ["Ga", 0.3332, 0.499, 0.5182], ["Ga", 0.4995, 0.8328, 0.5187], ["Ga", 0.4998, 0.3327, 0.5184], ["Ga", 0.6662, 0.6671, 0.5176], ["Ga", 0.8331, 0.0012, 0.518], ["Ga", 0.6672, 0.1674, 0.5184], ["Ga", 0.8329, 0.4992, 0.5173], ["Ga", 0.9998, 0.833, 0.5161], ["Ga", 0.0005, 0.3328, 0.5179], ["N", 0.0, 0.5, 0.5048], ["N", 0.1667, 0.8333, 0.5048], ["N", 0.0, 0.0, 0.5048], ["N", 0.1667, 0.3333, 0.5048], ["N", 0.3333, 0.6667, 0.5048], ["N", 0.3333, 0.1667, 0.5048], ["N", 0.5, 0.5, 0.5048], ["N", 0.6667, 0.8333, 0.5048], ["N", 0.5, 0.0, 0.5048], ["N", 0.6667, 0.3333, 0.5048], ["N", 0.8333, 0.6667, 0.5048], ["N", 0.8333, 0.1667, 0.5048], ["Ga", 0.0, 0.5, 0.4649], ["Ga", 0.1667, 0.8333, 0.4649], ["Ga", 0.0, 0.0, 0.4649], ["Ga", 0.1667, 0.3333, 0.4649], ["Ga", 0.3333, 0.6667, 0.4649], ["Ga", 0.3333, 0.1667, 0.4649], ["Ga", 0.5, 0.5, 0.4649], ["Ga", 0.6667, 0.8333, 0.4649], ["Ga", 0.5, 0.0, 0.4649], ["Ga", 0.6667, 0.3333, 0.4649], ["Ga", 0.8333, 0.6667, 0.4649], ["Ga", 0.8333, 0.1667, 0.4649], ["N", 0.1667, 0.6667, 0.4519], ["N", 0.3333, 1.0, 0.4519], ["N", 0.1667, 0.1667, 0.4519], ["N", 0.3333, 0.5, 0.4519], ["N", 0.5, 0.8333, 0.4519], ["N", 0.5, 0.3333, 0.4519], ["N", 0.6667, 0.6667, 0.4519], ["N", 0.8333, 1.0, 0.4519], ["N", 0.6667, 0.1667, 0.4519], ["N", 0.8333, 0.5, 0.4519], ["N", 0.0, 0.8333, 0.4519], ["N", 1.0, 0.3333, 0.4519], ["Ga", 0.1667, 0.6667, 0.4121], ["Ga", 0.3333, 1.0, 0.4121], ["Ga", 0.1667, 0.1667, 0.4121], ["Ga", 0.3333, 0.5, 0.4121], ["Ga", 0.5, 0.8333, 0.4121], ["Ga", 0.5, 0.3333, 0.4121], ["Ga", 0.6667, 0.6667, 0.4121], ["Ga", 0.8333, 1.0, 0.4121], ["Ga", 0.6667, 0.1667, 0.4121], ["Ga", 0.8333, 0.5, 0.4121], ["Ga", 0.0, 0.8333, 0.4121], ["Ga", 1.0, 0.3333, 0.4121], ["N", 0.0, 0.5, 0.3991], ["N", 0.1667, 0.8333, 0.3991], ["N", 0.0, 0.0, 0.3991], ["N", 0.1667, 0.3333, 0.3991], ["N", 0.3333, 0.6667, 0.3991], ["N", 0.3333, 0.1667, 0.3991], ["N", 0.5, 0.5, 0.3991], ["N", 0.6667, 0.8333, 0.3991], ["N", 0.5, 0.0, 0.3991], ["N", 0.6667, 0.3333, 0.3991], ["N", 0.8333, 0.6667, 0.3991], ["N", 0.8333, 0.1667, 0.3991], ["Ga", 0.0, 0.5, 0.3593], ["Ga", 0.1667, 0.8333, 0.3593], ["Ga", 0.0, 0.0, 0.3593], ["Ga", 0.1667, 0.3333, 0.3593], ["Ga", 0.3333, 0.6667, 0.3593], ["Ga", 0.3333, 0.1667, 0.3593], ["Ga", 0.5, 0.5, 0.3593], ["Ga", 0.6667, 0.8333, 0.3593], ["Ga", 0.5, 0.0, 0.3593], ["Ga", 0.6667, 0.3333, 0.3593], ["Ga", 0.8333, 0.6667, 0.3593], ["Ga", 0.8333, 0.1667, 0.3593], ["N", 0.1667, 0.6667, 0.3463], ["N", 0.3333, 1.0, 0.3463], ["N", 0.1667, 0.1667, 0.3463], ["N", 0.3333, 0.5, 0.3463], ["N", 0.5, 0.8333, 0.3463], ["N", 0.5, 0.3333, 0.3463], ["N", 0.6667, 0.6667, 0.3463], ["N", 0.8333, 1.0, 0.3463], ["N", 0.6667, 0.1667, 0.3463], ["N", 0.8333, 0.5, 0.3463], ["N", 0.0, 0.8333, 0.3463], ["N", 1.0, 0.3333, 0.3463], ["H", 0.3333, 1.0, 0.3256], ["H", 0.1667, 0.1667, 0.3256], ["H", 0.3333, 0.5, 0.3256], ["H", 0.5, 0.8333, 0.3256], ["H", 0.6667, 0.6667, 0.3256], ["H", 0.6667, 0.1667, 0.3256], ["H", 0.8333, 0.5, 0.3256], ["H", 0.0, 0.8333, 0.3256], ["H", 1.0, 0.3333, 0.3256], ["Ga", 0.0053, 0.4991, 0.0008], ["Ga", 0.1646, 0.8341, 0.0012], ["Ga", 0.0035, 0.0039, 0.9994], ["Ga", 0.1634, 0.3348, 0.9998], ["Ga", 0.3372, 0.6648, 0.0024], ["Ga", 0.3388, 0.1703, 0.9993], ["Ga", 0.4997, 0.5046, 0.0006], ["Ga", 0.6727, 0.8384, 0.0004], ["Ga", 0.4902, 0.9859, 0.9991], ["Ga", 0.6634, 0.3271, 0.0015], ["Ga", 0.8403, 0.6678, 0.999], ["Ga", 0.8289, 0.1679, 0.0001], ["N", 0.1715, 0.6691, 0.0136], ["N", 0.3323, 0.0005, 0.0127], ["N", 0.1725, 0.1714, 0.012], ["N", 0.3315, 0.498, 0.0142], ["N", 0.5034, 0.8305, 0.0141], ["N", 0.504, 0.3396, 0.0131], ["N", 0.6732, 0.6695, 0.0118], ["N", 0.8389, 0.0067, 0.0131], ["N", 0.6558, 0.1565, 0.013], ["N", 0.8336, 0.4964, 0.012], ["N", 0.9991, 0.8357, 0.0137], ["N", 0.9964, 0.3302, 0.0143], ["Ga", 0.1674, 0.6671, 0.053], ["Ga", 0.3335, 0.0004, 0.0524], ["Ga", 0.1676, 0.1676, 0.052], ["Ga", 0.3325, 0.4992, 0.0533], ["Ga", 0.5009, 0.8336, 0.0532], ["Ga", 0.5002, 0.3342, 0.0528], ["Ga", 0.6682, 0.6674, 0.0522], ["Ga", 0.8349, 0.0016, 0.0525], ["Ga", 0.665, 0.1644, 0.0527], ["Ga", 0.8336, 0.4999, 0.0524], ["Ga", 0.9995, 0.8339, 0.0528], ["Ga", 0.9996, 0.3326, 0.0531], ["N", 0.0, 0.5, 0.0658], ["N", 0.1667, 0.8333, 0.0658], ["N", 0.0, 0.0, 0.0658], ["N", 0.1667, 0.3333, 0.0658], ["N", 0.3333, 0.6667, 0.0658], ["N", 0.3333, 0.1667, 0.0658], ["N", 0.5, 0.5, 0.0658], ["N", 0.6667, 0.8333, 0.0658], ["N", 0.5, 0.0, 0.0658], ["N", 0.6667, 0.3333, 0.0658], ["N", 0.8333, 0.6667, 0.0658], ["N", 0.8333, 0.1667, 0.0658], ["Ga", 0.0, 0.5, 0.1056], ["Ga", 0.1667, 0.8333, 0.1056], ["Ga", 0.0, 0.0, 0.1056], ["Ga", 0.1667, 0.3333, 0.1056], ["Ga", 0.3333, 0.6667, 0.1056], ["Ga", 0.3333, 0.1667, 0.1056], ["Ga", 0.5, 0.5, 0.1056], ["Ga", 0.6667, 0.8333, 0.1056], ["Ga", 0.5, 0.0, 0.1056], ["Ga", 0.6667, 0.3333, 0.1056], ["Ga", 0.8333, 0.6667, 0.1056], ["Ga", 0.8333, 0.1667, 0.1056], ["N", 0.1667, 0.6667, 0.1187], ["N", 0.3333, 1.0, 0.1187], ["N", 0.1667, 0.1667, 0.1187], ["N", 0.3333, 0.5, 0.1187], ["N", 0.5, 0.8333, 0.1187], ["N", 0.5, 0.3333, 0.1187], ["N", 0.6667, 0.6667, 0.1187], ["N", 0.8333, 1.0, 0.1187], ["N", 0.6667, 0.1667, 0.1187], ["N", 0.8333, 0.5, 0.1187], ["N", 0.0, 0.8333, 0.1187], ["N", 1.0, 0.3333, 0.1187], ["Ga", 0.1667, 0.6667, 0.1584], ["Ga", 0.3333, 1.0, 0.1584], ["Ga", 0.1667, 0.1667, 0.1584], ["Ga", 0.3333, 0.5, 0.1584], ["Ga", 0.5, 0.8333, 0.1584], ["Ga", 0.5, 0.3333, 0.1584], ["Ga", 0.6667, 0.6667, 0.1584], ["Ga", 0.8333, 1.0, 0.1584], ["Ga", 0.6667, 0.1667, 0.1584], ["Ga", 0.8333, 0.5, 0.1584], ["Ga", 0.0, 0.8333, 0.1584], ["Ga", 1.0, 0.3333, 0.1584], ["N", 0.0, 0.5, 0.1715], ["N", 0.1667, 0.8333, 0.1715], ["N", 0.0, 0.0, 0.1715], ["N", 0.1667, 0.3333, 0.1715], ["N", 0.3333, 0.6667, 0.1715], ["N", 0.3333, 0.1667, 0.1715], ["N", 0.5, 0.5, 0.1715], ["N", 0.6667, 0.8333, 0.1715], ["N", 0.5, 0.0, 0.1715], ["N", 0.6667, 0.3333, 0.1715], ["N", 0.8333, 0.6667, 0.1715], ["N", 0.8333, 0.1667, 0.1715], ["Ga", 0.0, 0.5, 0.2113], ["Ga", 0.1667, 0.8333, 0.2113], ["Ga", 0.0, 0.0, 0.2113], ["Ga", 0.1667, 0.3333, 0.2113], ["Ga", 0.3333, 0.6667, 0.2113], ["Ga", 0.3333, 0.1667, 0.2113], ["Ga", 0.5, 0.5, 0.2113], ["Ga", 0.6667, 0.8333, 0.2113], ["Ga", 0.5, 0.0, 0.2113], ["Ga", 0.6667, 0.3333, 0.2113], ["Ga", 0.8333, 0.6667, 0.2113], ["Ga", 0.8333, 0.1667, 0.2113], ["N", 0.1667, 0.6667, 0.2243], ["N", 0.3333, 1.0, 0.2243], ["N", 0.1667, 0.1667, 0.2243], ["N", 0.3333, 0.5, 0.2243], ["N", 0.5, 0.8333, 0.2243], ["N", 0.5, 0.3333, 0.2243], ["N", 0.6667, 0.6667, 0.2243], ["N", 0.8333, 1.0, 0.2243], ["N", 0.6667, 0.1667, 0.2243], ["N", 0.8333, 0.5, 0.2243], ["N", 0.0, 0.8333, 0.2243], ["N", 1.0, 0.3333, 0.2243], ["H", 0.3333, 1.0, 0.245], ["H", 0.1667, 0.1667, 0.245], ["H", 0.3333, 0.5, 0.245], ["H", 0.5, 0.8333, 0.245], ["H", 0.6667, 0.6667, 0.245], ["H", 0.6667, 0.1667, 0.245], ["H", 0.8333, 0.5, 0.245], ["H", 0.0, 0.8333, 0.245], ["H", 1.0, 0.3333, 0.245], ["B", 0.4179, 0.2462, 0.903], ["O", 0.6574, 0.7572, 0.9258], ["O", 0.6433, 0.2847, 0.962], ["O", 0.6732, 0.5413, 0.6595], ["Ga", 0.0904, 0.0865, 0.7877], ["B", 0.1482, 0.5898, 0.6189], ["O", 0.3768, 0.1459, 0.8835], ["O", 0.2987, 0.533, 0.6976], ["B", 0.6595, 0.0308, 0.6952], ["O", 0.5136, 0.2534, 0.9216], ["B", 0.9624, 0.164, 0.8239], ["O", 0.2819, 0.7589, 0.9288], ["B", 0.4125, 0.5772, 0.9497], ["O", 0.4258, 0.1093, 0.7551], ["O", 0.173, 0.8828, 0.7269], ["O", 0.009, 0.1787, 0.8892], ["O", 0.2288, 0.8584, 0.8078], ["O", 0.9766, 0.3025, 0.6625], ["O", 0.978, 0.7989, 0.644], ["O", 0.1477, 0.0934, 0.8697], ["B", 0.1706, 0.7177, 0.9133], ["B", 0.7594, 0.2734, 0.9502], ["B", 0.5587, 0.5565, 0.7307], ["B", 0.4479, 0.4779, 0.9104], ["Ga", 0.0351, 0.6793, 0.6612], ["O", 0.3575, 0.4109, 0.6654], ["O", 0.5265, 0.5156, 0.6073], ["O", 0.8009, 0.3264, 0.925], ["O", 0.1347, 0.806, 0.9647], ["O", 0.7132, 0.868, 0.6078], ["O", 0.3859, 0.5454, 0.9229], ["O", 0.8809, 0.6693, 0.9619], ["O", 0.9912, 0.6879, 0.8024], ["O", 0.5598, 0.2695, 0.6733], ["O", 0.1047, 0.8137, 0.6044], ["B", 0.8397, 0.9247, 0.6183], ["O", 0.1176, 0.6797, 0.8409], ["O", 0.0336, 0.5028, 0.9644], ["B", 0.3372, 0.9246, 0.6745], ["O", 0.1502, 0.3649, 0.9638], ["Ga", 0.2768, 0.3724, 0.7211], ["O", 0.109, 0.2872, 0.7353], ["O", 0.9715, 0.433, 0.7008], ["O", 0.2317, 0.1287, 0.7639], ["O", 0.4233, 0.6449, 0.6564], ["O", 0.5662, 0.748, 0.7129], ["B", 0.2656, 0.0855, 0.8662], ["O", 0.855, 0.2143, 0.6107], ["O", 0.4573, 0.8412, 0.6314], ["Ga", 0.849, 0.3708, 0.6242], ["O", 0.8622, 0.1697, 0.7291], ["B", 0.7408, 0.8764, 0.9411], ["O", 0.4085, 0.044, 0.6944], ["O", 0.8922, 0.4626, 0.6576], ["O", 0.3934, 0.1944, 0.9637], ["O", 0.912, 0.3238, 0.8846], ["O", 0.7397, 0.7539, 0.6838], ["B", 0.0854, 0.1145, 0.8919], ["O", 0.6352, 0.1076, 0.6766], ["O", 0.3281, 0.2417, 0.709], ["Ga", 0.3161, 0.0814, 0.7253], ["O", 0.1333, 0.2643, 0.6084], ["B", 0.9647, 0.7783, 0.7872], ["O", 0.1915, 0.8481, 0.6788], ["O", 0.893, 0.735, 0.7634], ["O", 0.4944, 0.0405, 0.6065], ["Ga", 0.0228, 0.9707, 0.6606], ["O", 0.5878, 0.5441, 0.9038], ["B", 0.9986, 0.0229, 0.9376], ["B", 0.0747, 0.4178, 0.9522], ["B", 0.2085, 0.7772, 0.7359], ["O", 0.2702, 0.0044, 0.8458], ["O", 0.7941, 0.5136, 0.7394], ["B", 0.7874, 0.6227, 0.7504], ["O", 0.371, 0.3403, 0.9033], ["O", 0.9557, 0.9252, 0.605], ["O", 0.839, 0.0803, 0.8086], ["B", 0.1105, 0.7415, 0.8173], ["Ga", 0.6781, 0.5317, 0.6227], ["O", 0.2973, 0.1759, 0.6083], ["B", 0.4438, 0.9589, 0.6286], ["B", 0.4177, 0.7649, 0.6544], ["O", 0.8479, 0.6707, 0.6057], ["O", 0.9394, 0.2232, 0.8457], ["O", 0.7007, 0.379, 0.6094], ["O", 0.1078, 0.6492, 0.7421], ["Ga", 0.3915, 0.7217, 0.7115], ["O", 0.7153, 0.0489, 0.767], ["O", 0.1593, 0.6406, 0.6443], ["O", 0.0606, 0.9556, 0.6954], ["Ga", 0.461, 0.3491, 0.6824], ["B", 0.9799, 0.7959, 0.6145], ["B", 0.9471, 0.3962, 0.6747], ["O", 0.863, 0.9742, 0.9295], ["O", 0.3446, 0.8132, 0.7348], ["B", 0.959, 0.2426, 0.8728], ["B", 0.5086, 0.2426, 0.9489], ["B", 0.0864, 0.684, 0.867], ["O", 0.0073, 0.9071, 0.7972], ["O", 0.8172, 0.2131, 0.9645], ["B", 0.3627, 0.7901, 0.9515], ["O", 0.6917, 0.8887, 0.9651], ["O", 0.7148, 0.9512, 0.6867], ["B", 0.5343, 0.1441, 0.6811], ["B", 0.831, 0.078, 0.7816], ["O", 0.2584, 0.6025, 0.605], ["O", 0.4794, 0.5264, 0.9644], ["O", 0.8795, 0.9987, 0.6428], ["O", 0.9559, 0.1157, 0.7665], ["B", 0.2847, 0.9893, 0.8189], ["O", 0.3781, 0.9892, 0.6486], ["Ga", 0.9832, 0.1977, 0.6354], ["O", 0.1754, 0.688, 0.8869], ["O", 0.428, 0.4918, 0.7402], ["B", 0.6744, 0.6121, 0.6817], ["O", 0.9693, 0.6897, 0.8751], ["O", 0.0456, 0.3942, 0.9245], ["O", 0.393, 0.8202, 0.6782], ["O", 0.3505, 0.1039, 0.8022], ["O", 0.9799, 0.7014, 0.6968], ["O", 0.3716, 0.6716, 0.9624], ["O", 0.0966, 0.0657, 0.9168], ["B", 0.3417, 0.1141, 0.7744], ["B", 0.0125, 0.7268, 0.9532], ["O", 0.4276, 0.9129, 0.964], ["B", 0.202, 0.1961, 0.6205], ["O", 0.0891, 0.1892, 0.8159], ["B", 0.937, 0.6972, 0.9013], ["B", 0.9812, 0.1953, 0.7421], ["B", 0.6728, 0.8187, 0.6954], ["O", 0.1418, 0.1483, 0.646], ["Ga", 0.9518, 0.557, 0.7217], ["B", 0.3577, 0.5286, 0.6724], ["B", 0.9213, 0.3472, 0.912], ["B", 0.7313, 0.0819, 0.74], ["O", 0.6247, 0.0312, 0.722], ["O", 0.6686, 0.6312, 0.7471], ["O", 0.585, 0.5231, 0.7027], ["O", 0.0369, 0.7078, 0.9223], ["O", 0.0127, 0.5099, 0.6065], ["O", 0.8283, 0.7069, 0.9092], ["B", 0.6909, 0.671, 0.9127], ["O", 0.0366, 0.0162, 0.9632], ["B", 0.095, 0.8498, 0.7003]]}, "definitions": "The barrier for holes is the channel's valence edge less the insulator's, and that for electrons is the insulator's conduction edge less the channel's. By our own rule, the glass's valence edge passes over one filled level for every 20 anions, which in oxides usually puts it 0.2 to 0.7 eV under the highest, and with nitrogen can put it further. Its conduction edge passes over up to as many empty levels that are spread over fewer than ten atoms.", "run_times": ["r²SCAN and HSE06 on the channel's crystal (4 atoms): 11 s on 16 vCPUs (Intel Xeon).", "melt, quench and vibrations of the glass with PET-MAD, 6 runs (125 atoms): 2,981 to 3,086 s each on 4 vCPUs (AMD EPYC).", "r²SCAN relaxation of the glass in the DFT code, 6 runs (125 atoms): 548 to 1,232 s each on 16 vCPUs (AMD EPYC, Intel Xeon).", "levels of the glass in the DFT code, once with HSE06 and twice with dielectric-dependent PBE0, 6 runs (125 atoms): 271 to 444 s each on 16 vCPUs (AMD EPYC).", "melt and quench of the insulator on the channel with PET-MAD, 10 runs (312 atoms): 789 to 1,747 s each on 16 vCPUs (AMD EPYC, Intel Xeon).", "r²SCAN relaxation of the stack in the DFT code, 10 runs (402 atoms): 391 to 982 s each on 16 vCPUs (AMD EPYC, Intel Xeon)."]}